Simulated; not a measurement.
{"formula": "NaTe6", "space_group": "C2/c", "property": "electric field gradients and quadrupole couplings", "method": {"name": "r²SCAN+rVV10", "program": "dft", "known_error": "In our tests on 74 crystals, 83 quadrupole couplings of various elements lay typically 10% from the measured ones, and within 25% four times in five, though small ones can be far off."}, "notes": ["The gradients are for atoms at rest. Vzz is the tensor's principal value of largest size. A coupling is the size of eQVzz/h, for the isotope's tabulated quadrupole moment Q (Stone, IAEA, INDC(NDS)-0833, 2021). A site's number counts its element's sites in the structure's order.", "Spin–orbit coupling is left out, which can move the gradients at and beside Te. In our tests it moved some heavy elements' by next to nothing, and Bi's in Bi₂Se₃ by over half."], "caution": "Some of these results are doubtful; see the notes after them.", "structure": {"cell": {"a": 11.546, "b": 7.301, "c": 12.408, "beta": 117.18}, "sites": [["Na", "4e", 0, 0.1387, 0.25], ["Te", "8f", 0.0694, 0.2024, 0.544], ["Te", "8f", 0.1966, 0.4513, 0.0955], ["Te", "8f", 0.2006, 0.4892, 0.8454]], "relaxed_in": "r²SCAN+rVV10", "starting_structure": "a guess, made by putting other elements into another crystal's structure, and relaxing or resizing it with learned potentials"}, "values": {"sites": {"Na": {"Vzz_1e21_V_per_m2": -0.46, "asymmetry": 0.11, "Vzz_axis": "at 32° to its shortest bond (to Te)", "isotope": "23Na", "quadrupole_coupling_size_MHz": 1.17, "highest_NQR_line_MHz": 0.585}, "Te1": {"Vzz_1e21_V_per_m2": -81.4, "asymmetry": 0.41}, "Te2": {"Vzz_1e21_V_per_m2": -61.2, "asymmetry": 0.52}, "Te3": {"Vzz_1e21_V_per_m2": -52.7, "asymmetry": 0.08}}}, "ground_state": {"method": "r²SCAN+rVV10", "program": "dft", "energy_above_hull_meV_per_atom": 62, "magnetic_order": "none"}, "notes_on_the_results": {"notes": ["At Te1, Te2 and Te3, a coarser mesh of k-points may change the gradient by up to a quarter, or by 0.04 × 10²¹ V/m² where it is small."]}, "run_times": {"this_property": ["r²SCAN+rVV10 single point with electric field gradients, 2 runs (14 atoms): 31 s (240 k-points) and 54 s (480 k-points) on 16 vCPUs (Intel Xeon)."]}}